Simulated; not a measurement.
{"formula": "K2MnZr3S8", "space_group": "R3m", "property": "refractive index and optical absorption", "method": {"name": "r²SCAN+rVV10 by independent particles, moved to HSE06's gap, without excitons, local fields, phonons or spin–orbit coupling", "program": "dft", "known_error": "We have no test on magnets, and in our tests on 54 other crystals with direct gaps over 1.2 eV, it missed the refractive index measured below the gap by 3% on average."}, "notes": ["In a magnet one shift for all transitions is crude, and those within an ion's own shell, which colour many such crystals, are missing.", "The onsets share the error of HSE06's gap. In our tests on eight chalcogenides of divalent manganese, HSE06 missed the measured gap by 0.3 eV on average, and was about 1 eV too narrow in the one oxide.", "The remaining notes are on the crystal's structure and ground state.", "Without a U, the gap in r²SCAN+rVV10 of a compound with moments on an open d shell can be several times too narrow.", "r²SCAN+rVV10 can choose the wrong magnetic order, or give one to a crystal that really has none."], "caution": "Some of these results are doubtful; see the notes after them.", "structure": {"cell": {"a": 7.421, "c": 23.471}, "sites": [["K", "3a", 0, 0, 0], ["K", "3a", 0, 0, 0.3486], ["Mn", "3a", 0, 0, 0.5045], ["Zr", "9b", 0.1642, 0.8358, 0.8321], ["S", "3a", 0, 0, 0.2243], ["S", "3a", 0, 0, 0.769], ["S", "9b", 0.165, 0.835, 0.1055], ["S", "9b", 0.1698, 0.8302, 0.5608]], "relaxed_in": "r²SCAN+rVV10", "starting_structure": "a calculated one from the Alexandria database"}, "values": {"refractive_index_at_long_wavelengths": 2.39, "electronic_permittivity": 5.73, "refractive_index_at_589_nm": 2.69, "refractive_index_at_589_nm_by_polarisation": {"across c": 2.86, "along c": 2.29}, "birefringence_at_long_wavelengths": 0.339, "birefringence_at_589_nm": 0.576, "abbe_number": null, "onset_of_direct_absorption_at_1_per_μm_eV": 1.87, "onset_above_band_gap_eV": 0.26, "onset_of_direct_absorption_at_10_per_μm_eV": 2.51, "direct_absorption_at_589_nm_per_μm": 1.5, "efficiency_of_an_ideal_solar_cell_0.5_μm_thick_by_direct_absorption_percent": 20.8}, "ground_state": {"method": "r²SCAN+rVV10", "program": "dft", "energy_above_hull_meV_per_atom": 21, "magnetic_order": "antiferromagnetic"}, "notes_on_the_results": {"notes": ["Every transition is moved up by 0.81 eV, which makes the least direct gap 1.65 eV, as in HSE06. The band gap in HSE06 is 1.61 eV, and without phonons nothing is absorbed between the two.", "The transition across r²SCAN+rVV10's least direct gap is forbidden or nearly so: its Kane energy 2|p|²/m is under 0.01 eV. The first transition at that point whose mean Kane energy is 1 eV or more lies 0.77 eV higher.", "Some polarisation reaches 1 per μm at 1.84 eV, and at 2.82 eV all of them do, a spread of 0.98 eV. By axis, it is first reached at 1.84 eV across c and 2.81 eV along c.", "Up to 9 eV, the mean ε₂, smoothed by 0.1 eV, has peaks of 5.9 at 3.9 eV and 6.8 at 6.7 eV.", "Light of 589 nm lies above the direct gap, so the index there is the real part of a complex one, which we haven't tested and which can change fast with the wavelength. The mean index rises by 0.2092 from 656 to 486 nm, for an Abbe number of 8.1, which doesn't count, since the crystal absorbs at or near those wavelengths.", "Sunlight (AM1.5G) offers 25.3 mA/cm² above the band gap of 1.61 eV, of which a film 500 nm thick on a mirror, with no reflection at its front, absorbs 17.4. With only the radiative loss of a perfect absorber with that gap, a film's efficiency would be 20.8%.", "The order of its spins splits polarisations that the given structure makes alike, so the spread of the onsets is unsure, and the birefringence may owe something to that order."]}, "run_times": {"this_property": ["HSE06 single point with band energies (28 atoms, 15 k-points, bands at 5 k-points, spin-polarised): 98 s on 32 vCPUs (Intel Xeon).", "r²SCAN+rVV10 single point with independent-particle optics (28 atoms, 64 k-points, 291 bands, k·p interpolation between the k-points, spin-polarised): 4.6 min on 16 vCPUs (Intel Xeon).", "r²SCAN+rVV10 single point with independent-particle optics (28 atoms, 64 k-points, 1 k-point for the optics, 83 empty bands, spin-polarised): 95 s on 16 vCPUs (Intel Xeon).", "Together these used 2.5 vCPU-hours."]}}